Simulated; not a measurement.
{"formula": "W3MoTe8", "space_group": "P-6m2", "property": "Seebeck coefficient against doping and temperature", "of": {"carriers": "electrons"}, "method": {"name": "Boltzmann equation at a constant relaxation time, on r²SCAN's bands with spin–orbit coupling and without rVV10", "program": "The DFT code and BoltzTraP2 26.3.1", "known_error": "In our tests on 18 doped crystals with gaps under 1 eV in r²SCAN, it missed 76 measured coefficients by 24 μV/K in the median, and nine in ten by under 100. Our checks add no k-points between the lines that a note describes, so a value can occasionally be off by several times what they show, above all where many bands cross near an edge, as in a supercell."}, "notes": ["Each mass is that of one parabolic band with as many electrons and the same conductivity or Seebeck coefficient. Those are of the electrons alone, and count the undoped crystal's own among them.", "The values without an axis are for grains of all orientations side by side.", "While one sign of carrier conducts, the coefficient depends on how the relaxation time changes with energy, and not on its length. The second set of values has scattering in proportion to the density of states, which in doped crystals missed measurements by more, nearly always falling short, and sometimes had the wrong sign.", "The highest power factor is sought among the dopings of 10¹⁷ to 10²¹ per cm³ that give the coefficient the carriers' own sign, and leave the Fermi level within 0.5 eV of the gap.", "Doping only moves the Fermi level in the static crystal's bands, which is crude at 10²¹ per cm³. Phonon drag and polarons are left out, and whether the crystal can be so doped or so heated isn't calculated.", "The remaining notes are on the crystal's structure and ground state.", "Without spin–orbit coupling, a narrow gap in r²SCAN+rVV10 of a compound of Sb, Te, Hg or Tl can be too wide as well as too narrow.", "With spin–orbit coupling a gap in r²SCAN+rVV10 is usually too narrow, so it needn't be nearer the real one than the gap without."], "caution": "Some of these results are doubtful; see the notes after them.", "values": {"net_doping_per_cm3": [1e+18, 1e+19, 1e+20, 1e+21], "seebeck_coefficient_microvolt_per_K": {"300 K": [-563, -367, -186, -67], "600 K": [-644, -473, -280, -118], "900 K": [-110, -452, -334, -154]}, "seebeck_coefficient_with_scattering_by_density_of_states_microvolt_per_K": {"300 K": [-485, -290, -122, -21], "600 K": [-521, -396, -207, -57], "900 K": [188, -269, -261, -93]}, "seebeck_coefficient_by_axis_microvolt_per_K": {"a": {"300 K": [-571, -375, -192, -66], "600 K": [-645, -477, -283, -117], "900 K": [-91, -448, -335, -154]}, "c": {"300 K": [-512, -316, -138, null], "600 K": [-628, -437, null, null], "900 K": [null, null, null, null]}}, "conductivity_over_relaxation_time_1e18_per_ohm_m_s": {"300 K": [0.042, 0.41, 3.9, 30], "600 K": [0.035, 0.34, 3.3, 27], "900 K": [0.15, 0.32, 2.8, 24]}, "conductivity_over_relaxation_time_by_axis_1e18_per_ohm_m_s": {"a": {"300 K": [0.054, 0.54, 5.2, 42], "600 K": [0.047, 0.46, 4.5, 38], "900 K": [0.22, 0.44, 3.8, 33]}, "c": {"300 K": [0.017, 0.16, 1.3, null], "600 K": [0.0094, 0.092, null, null], "900 K": [null, null, null, null]}}, "undoped_seebeck_coefficient_microvolt_per_K": {"600 K": 24, "900 K": -10}, "undoped_seebeck_coefficient_with_scattering_by_density_of_states_microvolt_per_K": {"600 K": 378, "900 K": 248}, "undoped_seebeck_coefficient_by_axis_microvolt_per_K": {"a": {"600 K": 53, "900 K": 9}, "c": {"600 K": null, "900 K": null}}, "undoped_conductivity_over_relaxation_time_1e18_per_ohm_m_s": {"600 K": 0.0089, "900 K": 0.15}, "undoped_conductivity_over_relaxation_time_by_axis_1e18_per_ohm_m_s": {"a": {"600 K": 0.013, "900 K": 0.22}, "c": {"600 K": null, "900 K": null}}, "undoped_carriers_of_each_sign_per_cm3": {"600 K": 1.2e+17, "900 K": 2.6e+18}, "fermi_level_above_the_conduction_band_bottom_eV": {"300 K": [-0.1, -0.04, 0.03, 0.17], "600 K": [-0.27, -0.15, -0.02, 0.15], "900 K": [-0.38, -0.28, -0.1, 0.11]}, "conductivity_mass_in_electron_masses": {"300 K": [0.68, 0.68, 0.73, 0.94], "600 K": [0.84, 0.84, 0.86, 1.0], "900 K": [1.0, 1.0, 1.0, 1.2]}, "seebeck_mass_in_electron_masses": {"300 K": [1.7, 1.7, 1.8, 2.3], "600 K": [2.0, 2.0, 2.0, 2.2], "900 K": [2.1, 2.1, 2.1, 2.1]}, "highest_power_factor_over_relaxation_time_1e10_W_per_m_K2_s": {"300 K": 14, "600 K": 39, "900 K": 57}, "doping_at_that_power_factor_per_cm3": {"300 K": 2e+20, "600 K": 7e+20, "900 K": 9e+20}, "seebeck_coefficient_at_that_power_factor_microvolt_per_K": {"300 K": -136, "600 K": -143, "900 K": -165}, "gap_of_these_bands_eV": 0.7}, "structure": {"cell": {"a": 3.54, "c": 28.406}, "sites": [["W", "1a", 0, 0, 0], ["W", "2h", "1/3", "2/3", 0.2501], ["Mo", "1b", 0, 0, 0.5], ["Te", "2g", 0, 0, 0.1868], ["Te", "2g", 0, 0, 0.3134], ["Te", "2h", "1/3", "2/3", 0.0633], ["Te", "2h", "1/3", "2/3", 0.4368]], "relaxed_in": "r²SCAN+rVV10", "starting_structure": "a calculated one from the Alexandria database"}, "ground_state": {"method": "r²SCAN+rVV10", "program": "dft", "energy_above_hull_meV_per_atom": 23, "magnetic_order": "none"}, "notes_on_the_results": {"notes": ["The undoped crystal's own electrons and holes change the coefficient by 10 μV/K or more up to 10¹⁸ per cm³ at 600 K and up to 10¹⁹ at 900 K, and the second set's often at heavier doping and lower temperature too. Those values hang on the gap, and on giving electrons and holes the same relaxation time. r²SCAN usually makes a gap too narrow.", "The bands have a gap of 0.70 eV, against a gap of 0.93 eV without spin–orbit coupling.", "The sums count the calculated bands' states within 1.2 eV of the band edges, with BoltzTraP2's limit on the Fermi function's argument (fd._FD_XMAX) set to 60. For the second set, our script finds the mean squared velocity at each energy in bins of 0.005 meV, on up to eight randomly shifted k-meshes.", "BoltzTraP2 interpolated the bands from 207 k-points that symmetry leaves distinct, and misses further points near the edges by about 2 meV. The crystal's lattice planes lie up to 28.4 Å apart, so each k-point near a band edge was put on a line of 16 across the zone, at right angles to those planes. As a check, the sums were repeated with lines of half as many, and with a Fourier series that is smoother from one line to the next, each time with other random shifts. That changes the given tables of Seebeck coefficients and conductivities by 5% or less, with a coefficient's size taken as at least 86 μV/K and at most 500. Any that it changes by over 5%, or doesn't give, is null, as is an axis's coefficient wherever its conductivity is. So is any mass or power factor that rests on one, or itself changes by over 10%, or whose best doping isn't settled.", "The undoped values hang on the gap, and the coefficient above all on the assumption that electrons and holes have the same relaxation time. At 900 K the two sets disagree even in its sign, so the bands alone don't settle it. At 300 K so few carriers cross the gap that they aren't given."]}, "run_times": {"this_property": ["r²SCAN single point, 2 runs (12 atoms): 13 s (49 k-points) and 31 s (242 k-points) on 4 vCPUs (AMD EPYC).", "r²SCAN single point with band energies (12 atoms, 162 k-points, bands at 61 k-points): 17 s on 16 vCPUs (AMD EPYC).", "r²SCAN single point with band energies (12 atoms, 162 k-points, bands at 11 k-points): 29 s on 4 vCPUs (AMD EPYC).", "r²SCAN+SOC single point with band energies, 2 runs (12 atoms, 64 k-points): 22 s (bands at 32 k-points) and 33 s (bands at 56 k-points) on 16 vCPUs (AMD EPYC).", "r²SCAN+SOC single point with band energies (12 atoms, 64 k-points, bands at 157 k-points): 2.1 min on 16 vCPUs (Intel Xeon).", "BoltzTraP2, band interpolation and Boltzmann transport, 3 runs (12 atoms, 34 bands): from 32 s (115 irreducible k-points) to 1.8 min (207 irreducible k-points) on 4 vCPUs (AMD EPYC), summing to 3.9 min.", "Together these used 73 vCPU-minutes."]}}